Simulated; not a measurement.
{"formula": "CrGeON", "space_group": "Pmc2_1", "property": "magnetic ordering temperature, exchange couplings and magnons", "method": {"name": "r²SCAN fit to collinear orders' energies, with a classical Monte Carlo", "program": "The DFT code and UppASD 6.0.2", "known_error": "On insulators in our tests, it came within a quarter of the measured ordering temperature for 8 of 17, and was mostly too high."}, "notes": ["The couplings are from the energies of collinear orders, with the relaxed crystal held. 24 runs were made, in cells of up to 32 atoms. The k-meshes have 40 to 168 points.", "The Curie–Weiss temperature is much rougher than an ordering temperature, and can have the wrong sign where couplings compete.", "A coupling's neighbours are the number of such pairs that an atom of its first site has, on average.", "With the same couplings, quantum spins S would have mean-field and Curie–Weiss temperatures (S + 1)/S times as large as these classical ones.", "For Cr, Mn, Fe and Ni, r²SCAN's couplings are about 1.2 to 2.2 times too strong (judging by Alaei et al., arXiv:2504.15764). Classical spins order too low, which partly hides that in the temperature.", "The remaining notes are on the crystal's structure and ground state.", "r²SCAN can choose the wrong magnetic order, or give one to a crystal that really has none."], "caution": "Some of these results are doubtful; see the notes after them.", "values": {"neel_temperature_K": 926, "mean_field_temperature_K": 2080, "curie_weiss_temperature_K": -2390, "model_keeps_the_order": true, "magnon_bandwidth_meV": 284, "fastest_magnon_speed_km_per_s": 90, "mean_spins_with_what_they_induce_μB": {"Cr": 4.1}, "chief_couplings": [{"pair": "Cr–Cr", "distance_Å": 2.57, "neighbours": 2, "spins": "opposed", "J_meV": -173.9}, {"pair": "Cr–Cr", "distance_Å": 3.03, "neighbours": 2, "spins": "opposed", "J_meV": -103.6}, {"pair": "Cr–Cr", "distance_Å": 3.97, "neighbours": 4, "spins": "parallel", "J_meV": -21.5}, {"pair": "Cr–Cr", "distance_Å": 5.07, "neighbours": 2, "spins": "parallel", "J_meV": 14.1}, {"pair": "Cr–Cr", "distance_Å": 6.06, "neighbours": 2, "spins": "parallel", "J_meV": 9.1}, {"pair": "Cr–Cr", "distance_Å": 6.58, "neighbours": 4, "spins": "opposed", "J_meV": -5.6}]}, "structure": {"cell": {"a": 3.028, "b": 7.076, "c": 5.067}, "sites": [["Cr", "2a", 0, 0.0302, 0], ["Ge", "2b", 0.5, 0.3608, 0.3675], ["O", "2b", 0.5, 0.416, 0.7098], ["N", "2a", 0, 0.2245, 0.2941]], "relaxed_in": "r²SCAN", "starting_structure": "a calculated one from the Open Quantum Materials Database"}, "ground_state": {"method": "r²SCAN", "program": "dft", "energy_above_hull_meV_per_atom": 569, "magnetic_order": "antiferromagnetic"}, "notes_on_the_results": {"notes": ["They are fitted to E = −Σ J e·e over pairs of unit vectors, so a positive J favours parallel spins. There are 8 couplings, out to 7.1 Å, which take in those of longer bonds. Of the couplings, 2 are too small to tell from none, and taken as none. The fit misses the energies by 7.2 meV per spin, where those energies span 590 meV per spin. So large a misfit could hide weak couplings that matter, so the results are rough.", "All of one atom's couplings add up to: Cr +538 meV. In such a sum each counts as positive where it favours this order. In the model, parallel spins lie 577 meV per spin above this order, with the structure held.", "In the model this order is stable against every small turn, so no spiral, canting or other order lies lower.", "In one direction its order has next to no stiffness, since its layers or chains are hardly coupled or since couplings cancel, and a lone layer or chain of such spins never quite orders. So the Monte Carlo's figure is only an estimate: the temperature at which the order spreads across the finite sample that was simulated, or across one of its layers. Whether and where the real crystal orders would depend on its anisotropy and on quantum fluctuations, which are left out.", "The magnons are from linear spin-wave theory without anisotropy. The long waves' speed in the slowest direction couldn't be settled.", "The remaining notes are on the crystal's structure and ground state.", "The crystal's relaxation moved far from the starting structure.", "Without a U, the gap in r²SCAN of a compound with moments on an open d shell can be several times too narrow."]}, "run_times": {"this_property": ["r²SCAN single point, 15 runs (spin-polarised): from 23 s (16 atoms, 80 k-points) to 36 s (16 atoms, 84 k-points) on 4 vCPUs (AMD EPYC), summing to 7.4 min.", "r²SCAN single point, 9 runs (spin-polarised): from 9 s (16 atoms, 90 k-points) to 30 s (32 atoms, 48 k-points) on 16 vCPUs (AMD EPYC), summing to 2.1 min.", "UppASD, classical Heisenberg Monte Carlo temperature scan with the model's ground state and spin waves (4 spins and 32 couplings per cell, supercells of some thousands of spins): 28 s on 16 vCPUs (Intel Xeon).", "Together these used 71 vCPU-minutes."]}}